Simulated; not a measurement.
{"property": "how strain changes a hop's barrier", "host": "zinc-blende CdTe", "formula": "CdTe", "defect": "an interstitial In", "symbol": "In_i", "method": "Plane-wave PAW DFT, in a supercell of 256 sites with one k-point away from Γ, Gaussian smearing of 0.01 eV and no symmetry, at 0 K and without vibrations, dispersion or spin–orbit coupling. The starts are the lowest form and the highest saddle of the lowest path for long-range travel that a search with elastic bands had found in r²SCAN, without strain and with an older build. r²SCAN relaxed the atoms to 0.005 eV/Å without strain, and to 0.01 at each strain of the series. The saddle, to twice those forces, came from a minimum-mode search that tested its curvature and order once but not its ends, and was mostly followed by relaxations across that mode and our own Newton steps along it. HSE06 and PBEsol each moved the atoms again, without strain. Each method has its own lattice and elastic constants, and its cutoff's middle is 450 eV in r²SCAN, 390 eV in HSE06 and 390 eV in PBEsol. Each relaxed cell was searched for lower electronic states. A strained one starts from the unstrained structure and magnetic order, so another form may come lower under strain. Dipoles come from the stress less the perfect supercell's, averaged over the defect's own symmetry. Charged formation energies have Kumagai and Oba's correction, with r²SCAN's static permittivity and its slope in the strain. Their dipoles take the band edge's own slope, in place of the program's estimated offset. A barrier is a plain difference of energies.", "known_error": "This kind missed its check against measurements. The main methods missed five measured migration volumes, all small, by 93% of their mean size on average. Only one was in a host with a gap, germanium, where r²SCAN has the right sign but over twice the size. No saddle's anisotropy was checked. A migration volume can depend on the supercell's size, mostly in oxides and Ge. In r²SCAN a larger supercell changed 13 of 77 migration volumes by over 10% and 0.5 Å³, with a median of 19% among those. Ten of them were among the 32 in oxides, and two among the five in Ge.", "definitions": "Strain and stress are positive in tension. The conventional cell's a lies along x and its b in the plane of x and y, and tensors are listed as xx, yy, zz, yz, xz and xy. The elastic dipole is minus the formation energy's slope in the strain, with the atoms' chemical potentials fixed. The relaxation volume is that energy's slope in the pressure, where 1 Å³ is 6.24 meV/GPa. It's the crystal's change of volume at a fixed number of sites. An atom's listed neighbours are only its nearest, and may leave out bonds that are over about a tenth longer. A charged defect's values depend on where its electrons go, and have the Fermi level tied to the valence band's top unless they name the conduction band. Where a strain splits either edge, dipoles and slopes take its mean. The barrier is the saddle's energy over the lowest form's, which needn't lie beside it, and leaves out the defect's formation. The migration dipole is the saddle's less the mean over the lowest form's orientations, and a positive migration volume means that pressure raises the barrier. Under biaxial strain the crystal is a film on the named plane with a free face, and under uniaxial stress a bar along the named direction with free sides, both by linear elasticity. Slopes are for the printed orientation under each equivalent plane or direction. The series takes at each sign the one that lowers the energy most, as if the defect could turn, and does so for the form and the saddle separately, so it gives the easiest copy of this hop, which needn't be enough for long-range travel. The barrier's slopes hold only while a strain splits the lowest form's orientations by less than kT.", "notes": ["This charge needn't be the stable one at a given Fermi level."], "host_crystal": {"space_group": "F-43m", "a_b_c_Å": {"r²SCAN": [6.557, 6.557, 6.557], "HSE06": [6.564, 6.564, 6.564], "PBEsol": [6.489, 6.489, 6.489]}, "volume_per_atom_Å3": {"r²SCAN": 35.25, "HSE06": 35.35, "PBEsol": 34.16}, "bulk_modulus_GPa": {"r²SCAN": 40, "HSE06": 40, "PBEsol": 41}, "elastic_constants_in_r²SCAN_GPa": {"C11": 52, "C12": 35, "C44": 20}, "band_gap_eV": {"r²SCAN": 1.17, "HSE06": 1.5, "PBEsol": 0.65}, "gap_under_pressure_meV_per_GPa": {"r²SCAN": 79.7, "HSE06": 86.0, "PBEsol": 70.5}}, "lowest_form": {"charge": 1, "net_spin_μB": 0, "structure_in_r²SCAN": {"point_group_within_0.04_Å": "-43m", "in_words": "One In lies between the sites, with 4 Cd at 3.07 Å and 6 Te at 3.33 to 3.34 Å.", "nearest_atoms_Å": ["In 0.00 0.00 0.00", "Cd 1.77 -1.77 1.77", "Cd -1.77 1.77 1.77", "Cd -1.77 -1.77 -1.77", "Cd 1.77 1.77 -1.77", "Te -3.33 0.00 0.00", "Te 0.00 -3.33 0.00", "Te 0.00 3.33 0.00", "Te 0.00 0.00 3.33", "Te 0.00 0.00 -3.33", "Te 3.34 0.00 0.00"]}, "Bader_charges_and_volumes_in_r²SCAN": "In +0.43 e and 24.6 Å³; the perfect host's Cd +0.62 e and 24.9 Å³; the perfect host's Te -0.62 e and 45.6 Å³", "elastic_dipole_eV": {"r²SCAN": [7.6, 7.6, 7.6, 0.0, 0.0, 0.0], "HSE06": [7.6, 7.6, 7.6, 0.0, 0.0, 0.0], "PBEsol": [7.5, 7.5, 7.5, 0.0, 0.0, 0.0]}, "relaxation_volume_Å3": {"r²SCAN": 30.4, "HSE06": 30.7, "PBEsol": 29.1}, "relaxation_volume_with_the_Fermi_level_at_the_conduction_band_Å3": {"r²SCAN": 43.1, "HSE06": 44.5, "PBEsol": 40.4}}, "saddle": {"charge": 1, "net_spin_μB": 0, "structure_in_r²SCAN": {"point_group_within_0.04_Å": "1", "in_words": "One In lies between the sites, with 1 Te at 2.82 Å, 1 Cd at 2.86 Å, 1 Te at 3.24 Å and 1 Cd at 3.27 Å. One Te lies between the sites, with 1 In at 2.82 Å and 3 Cd at 2.85 to 2.94 Å. A site of Te, which in the perfect crystal has 4 neighbours at a mean 2.84 Å, is empty, with 3 Cd at 3.06 to 3.25 Å and 1 Cd at 3.68 Å from its middle. The host's other largest moves are Cd by 0.86 Å, Te by 0.57 Å, Cd by 0.54 Å and Cd by 0.48 Å.", "nearest_atoms_Å": ["Te -0.82 0.30 1.01", "In 0.83 0.10 -1.26", "Cd -1.85 -2.14 2.07", "Cd 2.20 -2.31 -1.98", "Cd 1.59 1.40 2.14", "Cd -2.12 1.51 -1.33", "Te -0.01 2.72 -2.97", "Te 3.69 -0.41 -3.41", "Cd 5.24 -2.19 -4.98"]}, "Bader_charges_and_volumes_in_r²SCAN": "In +0.48 e and 31.4 Å³; Te -0.69 e and 43.7 Å³", "elastic_dipole_eV": {"r²SCAN": [10.3, 7.4, 9.9, 2.4, -4.7, -2.3], "HSE06": [10.5, 7.5, 9.9, 2.6, -4.5, -2.5], "PBEsol": [9.9, 7.4, 9.3, 2.1, -4.0, -2.2]}, "relaxation_volume_Å3": {"r²SCAN": 36.6, "HSE06": 37.7, "PBEsol": 34.3}, "relaxation_volume_with_the_Fermi_level_at_the_conduction_band_Å3": {"r²SCAN": 49.3, "HSE06": 51.4, "PBEsol": 45.6}}, "hop": {"largest_moves_between_its_ends": "In by (1.6, 1.6, 1.7) Å", "barrier_eV": {"r²SCAN": 0.74, "HSE06": 0.75, "PBEsol": 0.81}, "migration_dipole_eV": {"r²SCAN": [2.7, -0.3, 2.2, 2.4, -4.7, -2.3], "HSE06": [2.9, -0.1, 2.3, 2.6, -4.5, -2.5], "PBEsol": [2.3, -0.1, 1.8, 2.1, -4.0, -2.2]}, "migration_volume_Å3": {"r²SCAN": 6.2, "HSE06": 7.0, "PBEsol": 5.2}, "slopes_of_the_barrier": {"meV_per_%_of_biaxial_strain": {"(0 0 1)": {"r²SCAN": 6, "HSE06": 2, "PBEsol": 2}, "(0 1 0)": {"r²SCAN": -53, "HSE06": -53, "PBEsol": -44}, "(1 0 0)": {"r²SCAN": 16, "HSE06": 15, "PBEsol": 15}}, "meV_per_%_of_strain_under_uniaxial_stress": {"[1 1 0]": {"r²SCAN": 26, "HSE06": 26, "PBEsol": 23}, "[1 -1 0]": {"r²SCAN": -20, "HSE06": -25, "PBEsol": -21}, "[1 0 -1]": {"r²SCAN": -73, "HSE06": -72, "PBEsol": -62}, "[0 1 1]": {"r²SCAN": -15, "HSE06": -19, "PBEsol": -14}, "[0 1 -1]": {"r²SCAN": 32, "HSE06": 33, "PBEsol": 29}, "[1 0 1]": {"r²SCAN": 20, "HSE06": 20, "PBEsol": 19}}}, "classical_rates_with_an_assumed_prefactor_of_1e13_per_s": {"at_400_°C": {"log10_of_hops_per_s": {"r²SCAN": 7.4, "HSE06": 7.4, "PBEsol": 6.9}, "factor_at_1_GPa_of_pressure": {"r²SCAN": 0.51, "HSE06": 0.47, "PBEsol": 0.57}, "range_of_the_methods_in_decades": 0.5}}}, "agreement_of_the_methods": "Each of the defect's volumes and slopes has 3 methods. Of the 13 that aren't close to zero, they agree on every sign, and their range is a median 11% of the largest size.", "series_in_r²SCAN": {"hydrostatic_pressure": {"volume_change_%": [-1.5, 0.0, 1.5], "pressure_GPa": [0.63, 0.0, -0.58], "lowest_form": {"mean_distance_from_In_to_its_4_nearest_Cd_Å": [3.055, 3.067, 3.079]}, "saddle": {"mean_distance_from_In_to_its_1_nearest_Te_Å": [2.815, 2.82, 2.825]}, "barrier_eV": [0.764, 0.742, 0.718]}, "biaxial_strain_on_(0 0 1)_unless_another_is_named": {"strain_%": [-2.0, -1.0, 0.0, 1.0, 2.0], "stress_GPa": [-0.84, -0.41, 0.0, 0.38, 0.74], "volume_change_per_unit_strain": 0.65, "lowest_form": {"mean_distance_from_In_to_its_4_nearest_Cd_Å": [3.057, 3.062, 3.067, 3.071, 3.077]}, "saddle": {"plane": ["(1 0 0)", "(1 0 0)", null, "(0 1 0)", "(0 1 0)"], "mean_distance_from_In_to_its_1_nearest_Te_Å": [2.814, 2.817, 2.82, 2.822, 2.824]}, "barrier_eV": [0.695, 0.722, 0.742, 0.688, 0.631]}, "uniaxial_stress_along_[1 1 0]_unless_another_is_named": {"strain_%": [-1.0, 0.0, 1.0], "stress_GPa": [-0.4, 0.0, 0.39], "volume_change_per_unit_strain": 0.33, "lowest_form": {"mean_distance_from_In_to_its_4_nearest_Cd_Å": [3.064, 3.067, 3.07]}, "saddle": {"direction": ["[0 1 -1]", null, "[1 0 -1]"], "mean_distance_from_In_to_its_1_nearest_Te_Å": [2.812, 2.82, 2.824]}, "barrier_eV": [0.709, 0.742, 0.67]}}, "run_times": ["r²SCAN relaxation and search for lower states of the perfect supercell, in the DFT code (256 atoms): 874 s on 32 vCPUs (Intel Xeon).", "r²SCAN relaxation and search for lower states, in the DFT code (257 atoms): 936 s on 32 vCPUs (AMD EPYC 9755).", "r²SCAN relaxations and searches for lower states under strain of the perfect supercell, in the DFT code, 7 runs (256 atoms): 649 to 2,309 s each on 32 vCPUs (AMD EPYC, AMD EPYC 9755, Intel Xeon 6975P-C).", "r²SCAN relaxations and searches for lower states under strain, in the DFT code (257 atoms): 6,104 s on 32 vCPUs (Intel Xeon 6975P-C).", "r²SCAN saddle search and search for lower states, in the DFT code (257 atoms): 3,510 s on 32 vCPUs (Intel Xeon 6975P-C).", "r²SCAN saddle searches and searches for lower states under strain, in the DFT code (257 atoms): 7,647 s on 32 vCPUs (AMD EPYC 9755).", "HSE06 relaxation and search for lower states of the perfect supercell, in the DFT code (256 atoms): 171 s on one H100.", "HSE06 relaxation and search for lower states, in the DFT code (257 atoms): 180 s on one H100.", "HSE06 saddle search and search for lower states, in the DFT code (257 atoms): 211 s on one H100.", "PBEsol relaxation and search for lower states of the perfect supercell, in the DFT code (256 atoms): 576 s on 32 vCPUs (AMD EPYC 9755).", "PBEsol relaxation and search for lower states, in the DFT code (257 atoms): 557 s on 32 vCPUs (Intel Xeon 6975P-C).", "PBEsol saddle search and search for lower states, in the DFT code (257 atoms): 1,363 s on 32 vCPUs (AMD EPYC 9755)."]}